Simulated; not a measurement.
{"formula": "BaSnS3", "space_group": "C2/c", "property": "spin–orbit splittings at the band edges", "method": {"name": "r²SCAN with spin–orbit coupling", "program": "dft", "known_error": "In our tests on 11 semiconductors with no atom heavier than tellurium, r²SCAN's split-off energies were typically 5% under the measured ones (in Carrier and Wei, arXiv:cond-mat/0403409), while its gaps are usually too narrow, and its spin splittings have had only one test against measurement (Sakano et al., arXiv:1205.3005)."}, "notes": ["The bands, and so the gap, were made self-consistent with spin–orbit coupling, with no atom moved.", "The crystal has an inversion, which with time reversal keeps every level twofold, so no band's spins are split.", "Coordinates of k are in the reciprocal axes of the conventional cell.", "The remaining notes are on the crystal's structure and ground state.", "The gap in r²SCAN+rVV10 is typically 20 to 30% too narrow, by our tests."], "caution": "The crystal's structure or ground state is in some doubt; see the notes after the results.", "values": {"r²SCAN_gap_without_the_coupling_eV": 1.22, "r²SCAN_gap_with_the_coupling_eV": 1.22, "valence_top_at": "Γ", "conduction_bottom_at": "near k = (0.56, 0, 0.01)", "valence_spin_splitting_meV": 0, "valence_spin_splitting_coefficient_α_eV_Å": 0, "conduction_spin_splitting_meV": 0, "conduction_spin_splitting_coefficient_α_eV_Å": 0}, "structure": {"cell": {"a": 6.785, "b": 11.913, "c": 6.452, "beta": 100.75}, "sites": [["Ba", "4e", 0, 0.3254, 0.25], ["Sn", "4a", 0, 0, 0], ["S", "4e", 0, 0.8316, 0.25], ["S", "8f", 0.2407, 0.4179, 0.6836]], "relaxed_in": "r²SCAN+rVV10", "starting_structure": "a calculated one from the Open Quantum Materials Database"}, "ground_state": {"method": "r²SCAN+rVV10", "program": "dft", "energy_above_hull_meV_per_atom": 60, "magnetic_order": "none"}, "notes_on_the_results": {"notes": ["Without the coupling, neither edge is a threefold level that lies clear of the other bands, so no split-off energy is given.", "The remaining notes are on the crystal's structure and ground state.", "The crystal lies 60 meV per atom above another structure of this formula, one from the Materials Project in space group Pnma."]}, "run_times": {"this_property": ["r²SCAN single point, 2 runs (10 atoms): 9 s (36 k-points) and 15 s (160 k-points) on 4 vCPUs (AMD EPYC).", "r²SCAN single point with band energies (10 atoms, 36 k-points, bands at 93 k-points): 11 s on 16 vCPUs (AMD EPYC).", "r²SCAN single point with band energies (10 atoms, 36 k-points, bands at 40 k-points): 8 s on 4 vCPUs (AMD EPYC).", "r²SCAN+SOC single point with band energies (10 atoms, 36 k-points, with a search for the band edges over many further k-points): 10 s on 16 vCPUs (AMD EPYC).", "Together these used 7.7 vCPU-minutes."]}}